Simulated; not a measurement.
{"series": "Loss of X from Zr(OH)X3 as a radical, in the gas", "what_changes": "the ligand X", "about": "These values are gathered from the members' own records, and the series may have further members that aren't given here. A pair of members is compared in the methods that have both. The methods disagree on it if two put it in opposite orders, each by more than any stated margin, and it's otherwise too close to tell if one is within that margin. Signs are counted likewise. A percentage is null where the mean size is within the margin. Agreement between methods doesn't show that they're right.", "quantities": [{"quantity": "the reaction's enthalpy at 298 K, in kJ/mol", "methods_and_checks": ["Single points, in Gaussian bases, on PBE0-D3(BJ) structures, with shared vibrational and spin–orbit terms. CCSD(T) is in a triple-zeta basis, with MP2's correction to quadruple zeta. A member may never have been made. The check that follows covers only the members that are marked as within it. On 30 measured transition metals' bond enthalpies (nearly all to F, Cl or methyl, and none of them to Zr or Hf), ωB97M-V is off by a mean of 18 kJ/mol (4.8%), and passes the marks that were set beforehand."], "members": [{"member": "ZrF3(OH) (X = F)", "ωB97M-V": 651.3, "PBE0-D3(BJ)": 637.0, "r²SCAN-D4": 649.1, "ωB97M(2)": 647.2, "CCSD(T)": 648.9}, {"member": "Zr(NMe2)3(OH) (X = NMe2, dimethylamido)", "ωB97M-V": 365.3, "PBE0-D3(BJ)": 348.1, "r²SCAN-D4": 338.1, "ωB97M(2)": 368.4, "CCSD(T)": 369.0}, {"member": "Zr(OH)(OMe)3 (X = OMe, methoxo)", "ωB97M-V": 465.2, "PBE0-D3(BJ)": 447.8, "r²SCAN-D4": 443.9, "ωB97M(2)": 468.1, "CCSD(T)": 473.1}], "agreement": {"margin": 4.0, "all methods": {"on_each_member's_sign": {"agree": 3, "disagree": 0}, "on_each_pair's_order": {"agree": 3, "disagree": 0}}, "PBE0-D3(BJ) against ωB97M-V": {"on_each_member's_sign": {"agree": 3, "disagree": 0}, "on_each_pair's_order": {"agree": 3, "disagree": 0}, "mean_difference": -16.3, "mean_absolute_difference_as_percent_of_the_mean_size": 3.3, "mean_absolute_difference_in_changes_between_members_as_percent_of_their_mean_size": 1.1}, "r²SCAN-D4 against ωB97M-V": {"on_each_member's_sign": {"agree": 3, "disagree": 0}, "on_each_pair's_order": {"agree": 3, "disagree": 0}, "mean_difference": -16.9, "mean_absolute_difference_as_percent_of_the_mean_size": 3.4, "mean_absolute_difference_in_changes_between_members_as_percent_of_their_mean_size": 8.7}, "ωB97M(2) against ωB97M-V": {"on_each_member's_sign": {"agree": 3, "disagree": 0}, "on_each_pair's_order": {"agree": 3, "disagree": 0}, "mean_difference": 0.633, "mean_absolute_difference_as_percent_of_the_mean_size": 0.7, "mean_absolute_difference_in_changes_between_members_as_percent_of_their_mean_size": 2.5}, "CCSD(T) against ωB97M-V": {"on_each_member's_sign": {"agree": 3, "disagree": 0}, "on_each_pair's_order": {"agree": 3, "disagree": 0}, "mean_difference": 3.07, "mean_absolute_difference_as_percent_of_the_mean_size": 0.9, "mean_absolute_difference_in_changes_between_members_as_percent_of_their_mean_size": 3.6}}}, {"quantity": "the length of the bond that breaks, in Å", "methods_and_checks": ["Relaxed in PBE0-D3(BJ), in the DFT code. On 33 measured gas-phase bond lengths, PBE0-D3(BJ) is off by a mean of 0.009 Å (0.5%), and passes the marks that were set beforehand."], "members": [{"member": "ZrF3(OH) (X = F)", "PBE0-D3(BJ)": 1.901}, {"member": "Zr(NMe2)3(OH) (X = NMe2, dimethylamido)", "PBE0-D3(BJ)": 2.043}, {"member": "Zr(OH)(OMe)3 (X = OMe, methoxo)", "PBE0-D3(BJ)": 1.923}]}]}